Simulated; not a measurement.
{"property": "adsorption energy", "adsorbate": "F", "adsorbate_name": "fluorine atom", "adsorbate_formula": "F", "surface": "graphite(0001)", "series": ["Adsorption of single atoms on graphite(0001), changing the element", "Adsorption of the radicals CH3, NH2, OH and F on graphite(0001), changing the element", "Adsorption of F on layered materials, changing the material"], "definition": "The energy of the slab with one adsorbate, less those of the relaxed clean slab and the free adsorbate, so that a negative one means binding. It has no zero-point, thermal or spin–orbit term.", "method": "Plane-wave PAW DFT, with a dipole correction and Gaussian smearing of 0.2 eV, extrapolated to none. r²SCAN+rVV10 relaxed the slabs at a cutoff of 570 eV with a shifted 3×3 mesh. rev-vdW-DF2 and RPBE-D3 are self-consistent single points on those structures, at 510 eV. D3 is the dftd3 library's, with zero damping for RPBE. The free adsorbate is in a box, at Γ with 0.01 eV of smearing. The DFT code's cutoffs are the middle of a smooth edge, and its single points have its search for lower electronic states. The slab's runs have no spin, and that with the adsorbate was tested for a magnetic state.", "slab": "The slab was cut from the bulk crystal, with 3 sheets. The lowest 2 are held. Its cell has 150 C, and one adsorbate on one side, which is 0.77 per nm².", "search": "The learned potential PET-MAD with D3 and another learned potential proposed poses from 128 starts and 8 further moves. DFT took a few steps in 1 trial, and went on to relax 1. The search didn't look for reactions with the surface or for sites beneath it, which may lie lower. Starts were put in contact, so a barrier may lie between the gas and a structure here.", "known_errors": "Against 9 measured energies of hydrocarbons, N₂ and CO on graphite or graphene, r²SCAN+rVV10 passed our check. It missed them by 0.01 eV on average (3% of their mean), and changes between like cases by 0.02 eV (7%). The other methods' errors in the energies were 6% in rev-vdW-DF2 and 6% in RPBE-D3. None of those adsorbates had F, so this case counts as unchecked. In 76 adsorptions of molecules on silicon and, less often, its oxide and nitride, mostly weak ones, the mean differences from our values corrected to CCSD(T) were 8% (0.05 eV) for r²SCAN+rVV10, 10% for rev-vdW-DF2, 12% for ωB97M-V, 15% for RPBE-D3 and 17% for HSE06-D3. In 70 random cases, two searches that were at least as thorough as this one differed by over 0.05 eV in five (by up to 1.2 eV, or about 50%), and in a sixth only one of them found a minimum with the molecule whole. So a lower structure is missed in a few per cent or more. In 25 cases, 1.3 to 2 times the area moved the energy by 0.02 eV on average (1%), and 0.19 at most. In 27 cases on nine crystalline faces, a slab half as thick again moved it by 0.01 eV on average (1%) and 0.08 at most, but on rutile TiO₂(110) the thickness moved it by up to 0.3 eV (12%).", "adsorption_energy_eV": {"r²SCAN+rVV10": -1.55, "rev-vdW-DF2": -1.9, "RPBE-D3": -1.53}, "the_same_from_half_of_F2_eV": {"r²SCAN+rVV10": -0.69, "rev-vdW-DF2": -0.72, "RPBE-D3": -0.55}, "in_r²SCAN+rVV10": {"geometry": {"about": "A bond here is a distance within 0.4 Å of the sum of two covalent radii, or 0.3 Å with H.", "binding": "It is bonded to 1 C of the surface.", "bonds_to_the_surface": {"adsorbate F to surface C (which had bonds to 3 C)": {"ang": [1.52], "bond_index_ICOBI": [0.65]}}, "height_of_its_lowest_F_over_the_outermost_C_ang": 1.94, "largest_move_in_the_slab_but_for_H_ang": {"C": 0.42}, "shortest_distance_to_its_periodic_images_ang": 12.27}, "parts_of_the_energy_eV": {"straining_the_slab": 0.84, "joining_the_two_in_those_shapes": -2.39}, "rVV10's_term_within_the_whole_eV": -0.08, "bader_charges_e": {"net_on_the_adsorbate's_atoms": -0.59, "at_its_closest_bonds_before_and_after": {"surface C (which had bonds to 3 C)": [0.0, 0.41]}}, "work_function_clean_and_covered_eV": [4.29, 5.05], "moments_muB": {"free_adsorbate": 1.0, "clean_slab": 0.0, "slab_with_the_adsorbate": 0.0, "of_which_on_the_adsorbate_by_hirshfeld": 0.0}, "vibrations": {"about": "Harmonic and unscaled. The slab is fixed but for atoms bonded to the adsorbate (unless 6.5 or more times as heavy as their partner), so some modes are partly the slab's. The zero-point change is with all of it fixed. The adsorbed list has only modes with over 12% of their kinetic energy on the adsorbate. Modes against the surface are rough, and those under 100 cm⁻¹ aren't listed.", "rougher_modes_mostly_of_the_slab's_atom_that_also_stretch_the_bond": [{"per_cm": 593, "largest_share_of_one_C–F_bond's_stretching": 0.85, "share_of_kinetic_energy_on_the_adsorbate": 0.07}], "change_of_zero_point_energy_on_adsorption_eV": 0.06}, "structure": {"about": "In Å, from the slab's nearest atom, with z along the outward normal.", "cell_ang": [[12.274, 0.0, 0.0], [-6.137, 10.629, 0.0], [0.0, 0.0, 24.0]], "adsorbate": ["F 0.00 0.00 1.52"], "nearest_atoms_of_the_slab": ["C 0.00 0.00 0.00", "C 1.25 0.72 -0.33", "C 0.00 -1.44 -0.33", "C -1.25 0.72 -0.32", "C 1.22 -2.13 -0.39", "C 2.45 0.01 -0.39", "C -1.22 -2.13 -0.39", "C 1.23 2.12 -0.39", "C -1.23 2.12 -0.39", "C -2.45 0.01 -0.39", "C 2.46 -1.42 -0.38", "C -2.46 -1.42 -0.38", "C 0.00 2.84 -0.38"]}}, "orbital_levels_from_the_vacuum_eV": {"about": "An empty level within 1.2 eV of the vacuum is left out.", "r²SCAN+rVV10": {"free_adsorbate": {"highest_filled": -10.74, "lowest_empty": -8.07}}}, "runs_below": "They are those on the slab with its adsorbate, and any that ran out of memory. The references' had like inputs, and are left out with their warnings. The first steps were stopped after six on purpose, which the DFT code can call a failure.", "run_times": ["relaxations with a learned potential, and not DFT (151 atoms): 6 s on one shared H100.", "search for poses with the learned potential PET-MAD-S 1.6.0 and D3 (151 atoms): 879 s on 16 vCPUs (AMD EPYC).", "r²SCAN+rVV10 first steps from several poses in the DFT code (151 atoms): 350 s on 16 vCPUs (AMD EPYC).", "r²SCAN+rVV10 relaxation (151 atoms): 203 s on 16 vCPUs (AMD EPYC).", "r²SCAN+rVV10 forces at displaced structures, for vibrations, in the DFT code, 2 runs (151 atoms): 402 to 2,081 s each on 16 vCPUs (AMD EPYC, Intel Xeon).", "r²SCAN+rVV10 single point (151 atoms): 615 s on 16 vCPUs (AMD EPYC).", "rev-vdW-DF2 and RPBE single points (151 atoms): 158 s on 8 vCPUs (AMD EPYC)."]}